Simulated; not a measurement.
{"material": "Fm-3m Co(100) on P4/nmm InBi(001)", "family": "joints between two conductors", "design": {"substrate": "InBi", "film": "Co Fm-3m", "fit": 1}, "method": "One abrupt interface between two stoichiometric slabs in vacuum, at 0 K, with the film strained to the substrate. Indices are on the axes of each space group's standard setting. Each crystal was relaxed beforehand in r²SCAN+rVV10 in VASP. The learned potential PET-MAD ranked its faces and endings, and with D3 chose the arrangement, and but for magnetic metals and some other magnets set the film's thinning and inner displacements and each slab's far face, which DFT holds as they are. r²SCAN+rVV10 in our DFT code (PAW, 480 eV, dipole correction) relaxed up to 6 Å on each side of the interface, and the same atoms of each slab alone, for up to three pairs of endings. The values are those of the pair with the highest work of separation less the cost of its two cuts, which is the potential's less what the bare slabs gain in DFT.", "check_against_measurements": {"summary": "The works were compared with published values for 30 pairs. The 6 pairs of solid elements, whose values rest on estimated surface energies, were 0.27 J/m² off (root mean square), but the 24 of a metal on a carbide, nitride or boride, mostly measured as liquid drops and then raised by 28% (the median by which the solid metals' calculated surface energies exceed their liquids' measured surface tensions), were 1.3 J/m² too high on average, and their differences hardly beat predicting none (1.15 against 1.26 J/m²). The work functions of 41 faces, nearly all of elements, were 0.31 eV off, and 0.11 eV too low on average. Works between other compounds, and the distance, are unchecked. About a fifth of the library was added after this comparison: most of its magnets, ordered alloys and semimetals, every crystal of over 24 atoms, and those with Pr, Nd or a noble gas.", "properties": {"work of separation": {"bar": "missed, with an error in a change of 1.18 J/m², against a bar of 0.45 and 1.44 for predicting no change", "least_change_taken_as_resolved": "1.45 J/m²"}, "contact potential": {"bar": "missed, with an error in a change of 0.41 eV, against a bar of 0.30 and 0.82 for predicting no change", "least_change_taken_as_resolved": "0.45 eV"}}}, "warnings": ["Nothing tests how far the two crystals would react in time, or whether this interface could be grown. Other faces, endings or oxygen contents can give very different values."], "caution": "Some of these results are doubtful; see the notes after them.", "substrate": {"formula": "InBi", "space_group": "P4/nmm", "lattice_lengths_A": [4.867, 4.867, 5.165], "face": "(001)", "cells_in_the_ending": 1, "outer_planes_before_relaxing": "Bi, In₂ at 1.9 Å", "on_the_relaxed_bare_face": "each element's outermost atom lies at a depth of 0.0 Å for Bi and 1.8 Å for In", "bare_work_function_eV": 4.45}, "film": {"formula": "Co", "space_group": "Fm-3m", "lattice_lengths_A": [3.502, 3.502, 3.502], "face": "(100)", "cells_in_the_ending": 1, "outer_planes_before_relaxing": "Co, Co at 1.8 Å", "note": "The lattice lengths are the unstrained crystal's, and the bare levels the strained film's.", "bare_work_function_eV": 4.51}, "fit": "4 cells of Co(100) on 1 of InBi(001), with [01-1] along [100], in 23.7 Å² and 40 atoms; the film is strained by −1.7% and −1.7% in the plane and +1.9% along its normal", "values": {"work_of_separation_J_per_m2": 1.2, "shortest_distance_across_A": 2.76, "contact_potential_eV": 0.06}, "standard_errors": {}, "definitions": {"work_of_separation_J_per_m2": "The energy to part the interface into two relaxed slabs, with the film still strained.", "shortest_distance_across_A": "The shortest distance between an atom of the substrate and one of the film.", "contact_potential_eV": "The film's work function less the substrate's, on the bare faces that join."}, "search": ["the learned potential PET-MAD, with D3's dispersion, relaxed 32 placings, and has a work of separation of 1.74 J/m² for this one", "InBi ends, before relaxing and in one cell of its face, in Bi, In₂ at 1.9 Å", "the potential has no spin, and was given Ni in place of Co", "in the search, ferromagnetic Co kept its bulk's structure throughout"], "other_endings": [], "bonding": "shortest distance across 2.76 Å (Co–Bi, the film's atom first); contacts within 1.17 times their covalent radii and 0.7 Å of both atoms' shortest: Co–Bi 16.9 per nm² at 2.76–2.89 Å", "structure": {"cell_A": [[4.867, 0.0, 0.0], [0.0, 4.867, 0.0], [0.0, 0.0, 40.32]], "symbols": "Bi In In Bi Bi In In Bi Bi In In Bi Co Co Co Co Co Co Co Co Co Co Co Co Co Co Co Co Co Co Co Co Co Co Co Co Co Co Co Co", "substrate_atoms": 12, "positions_from_the_learned_potential_A": [[0.01, 2.44, 6.84], [0.0, 0.0, 8.63], [2.45, 2.44, 8.62], [2.43, 0.0, 10.51], [0.0, 2.43, 11.83], [0.0, 0.0, 13.73], [2.43, 2.43, 13.73], [2.43, 0.0, 15.63], [4.8, 2.5, 16.88], [0.17, 0.01, 18.78], [2.42, 2.27, 18.78], [2.66, 4.64, 20.79], [1.48, 3.41, 33.48], [2.69, 2.19, 31.7], [1.48, 3.41, 29.91], [2.69, 2.19, 28.13], [1.48, 3.41, 26.35], [2.69, 2.19, 24.56], [1.48, 3.41, 22.78], [3.91, 3.41, 33.48], [0.26, 2.19, 31.7], [3.91, 3.41, 29.91], [0.26, 2.19, 28.13], [3.91, 3.41, 26.35], [0.26, 2.19, 24.56], [3.91, 3.41, 22.78], [1.48, 0.98, 33.48], [2.69, 4.63, 31.7], [1.48, 0.98, 29.91], [2.69, 4.63, 28.13], [1.48, 0.98, 26.35], [2.69, 4.63, 24.56], [1.48, 0.98, 22.78], [3.91, 0.98, 33.48], [0.26, 4.63, 31.7], [3.91, 0.98, 29.91], [0.26, 4.63, 28.13], [3.91, 0.98, 26.35], [0.26, 4.63, 24.56], [3.91, 0.98, 22.78]], "relaxed_positions_A": [[0.01, 2.44, 6.84], [0.0, 0.0, 8.63], [2.45, 2.44, 8.62], [2.43, 0.0, 10.51], [0.0, 2.43, 11.83], [0.0, 0.0, 13.73], [2.43, 2.43, 13.73], [2.43, 0.0, 15.63], [4.83, 2.48, 16.87], [0.15, 0.0, 18.74], [2.43, 2.29, 18.74], [2.61, 4.7, 20.62], [1.47, 3.41, 33.5], [2.69, 2.2, 31.72], [1.47, 3.41, 29.93], [2.69, 2.2, 28.15], [1.47, 3.41, 26.37], [2.69, 2.2, 24.58], [1.46, 3.4, 22.85], [3.91, 3.41, 33.5], [0.26, 2.2, 31.72], [3.91, 3.41, 29.93], [0.26, 2.2, 28.15], [3.91, 3.41, 26.37], [0.26, 2.2, 24.56], [3.92, 3.4, 22.84], [1.47, 0.98, 33.5], [2.69, 4.63, 31.72], [1.47, 0.98, 29.93], [2.69, 4.63, 28.15], [1.47, 0.98, 26.37], [2.69, 4.63, 24.59], [1.46, 0.99, 22.85], [3.91, 0.98, 33.5], [0.26, 4.63, 31.72], [3.91, 0.98, 29.93], [0.26, 4.63, 28.15], [3.91, 0.98, 26.37], [0.26, 4.63, 24.58], [3.92, 0.99, 22.84]], "largest_force_eV_per_A": 0.043}, "notes_on_the_results": {"warnings": ["The calculated cell of InBi differs in shape from its measured one by over 5%, so the fit and the strains may not be the real crystal's."]}, "run_times": ["structure search with the learned potential PET-MAD and D3 (40 atoms): 51 s on 16 vCPUs (AMD EPYC).", "r²SCAN+rVV10 relaxation of a slab in our DFT code, 3 runs (12 to 40 atoms): 27 to 282 s each on 16 vCPUs (Intel Xeon).", "r²SCAN+rVV10 single point of a slab in our DFT code, 3 runs (12 to 40 atoms): 23 to 389 s each on 16 vCPUs (Intel Xeon)."]}